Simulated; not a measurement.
{"formula": "Ag2Mn2TaS6", "space_group": "C2/m", "property": "phonon spectrum", "method": {"name": "harmonic phonons by finite displacements in r²SCAN", "program": "Our DFT code for the forces and phonopy 4.13 for the interpolation, with our own scripts for the force constants and sums", "known_error": "In our tests of r²SCAN, 11 of 136 crystals with a measured structure had an imaginary mode, and in 7 crystals whose lowest mode was at 20i to 73i cm⁻¹, VASP's lay within 9 cm⁻¹ of it."}, "notes": ["The force constants are from frozen waves at 6 distinct wavevectors, on a superlattice that is at least 12 Å across.", "The electrons are smeared by 0.15 eV, which weakens any anomaly that comes from the Fermi surface.", "The zone's boundary is listed only where a wave doubles the cell.", "The k-points can move a metal's low modes far: in our tests a denser mesh raised one by half in one metal, and made a large imaginary one real in another.", "The dispersion's lines are in the reciprocal axes of the conventional cell, and run from Γ up to the wave that doubles the primitive cell. A point with * is interpolated, which is least sure for the lowest branches, and can make a real mode imaginary.", "A negative frequency is an imaginary one.", "Wavevectors q are in the reciprocal axes of the conventional cell. After ≡ comes the shortest equivalent one.", "The values leave out spin–orbit coupling.", "The remaining notes are on the crystal's structure and ground state.", "Without a U, r²SCAN can turn an insulating sulfide or selenide with moments into a metal, as r²SCAN did GaV₄S₈ in our tests, though most such metals had no gap in HSE06 either.", "r²SCAN can give a metal moments that are too large, or that the real one lacks, and can choose the wrong order."], "caution": "Some of these results are doubtful; see the notes after them.", "values": {"has_imaginary_modes": true, "most_imaginary_frequency_cm-1": -69, "most_imaginary_at": "q = (1, 0, 1/2) ≡ (0, 1, 1/2)", "highest_frequency_cm-1": 376, "optical_frequencies_at_gamma_cm-1": [-15, 45, 48, 50, 51, 60, 70, 81, 105, 121, 123, 128, 155, 162, 175, 176, 179, 203, 208, 233, 244, 245, 248, 272, 274, 277, 280, 294, 303, 375], "frequencies_at_zone_boundary_cm-1": {"q = (1, 0, 1/2) ≡ (0, 1, 1/2)": [-69, -24, 32, 36, 43, 58, 63, 66, 74, 85, 99, 100, 106, 116, 133, 148, 161, 163, 172, 197, 209, 214, 215, 227, 231, 240, 252, 270, 282, 298, 311, 322, 367], "q = (1, 0, 0) ≡ (0, 1, 0)": [-67, -35, 6, 36, 44, 48, 60, 61, 82, 91, 97, 103, 108, 109, 135, 136, 150, 159, 175, 201, 218, 218, 221, 231, 244, 244, 257, 270, 295, 295, 302, 313, 372], "q = (1/2, 1/2, 0)": [-58, 17, 33, 42, 50, 56, 68, 72, 81, 91, 95, 100, 100, 118, 128, 135, 148, 159, 165, 176, 200, 204, 220, 228, 242, 251, 263, 280, 294, 299, 306, 325, 364], "q = (1/2, 1/2, 1/2)": [-50, 28, 34, 38, 52, 55, 65, 74, 81, 89, 101, 106, 111, 125, 132, 146, 154, 154, 172, 175, 207, 209, 228, 235, 236, 249, 264, 269, 283, 296, 304, 318, 366], "q = (0, 0, 1/2)": [-45, -6, 24, 31, 35, 44, 55, 58, 69, 88, 95, 97, 108, 125, 125, 157, 159, 163, 173, 176, 193, 193, 223, 236, 249, 254, 256, 280, 285, 298, 308, 324, 371]}, "dispersion_cm-1": {"(ζ, 0, 0)": {"ζ = 0": [-15, 0, 0, 0, 45, 48, 50, 51, 60, 70, 81, 105, 121, 123, 128, 155, 162, 175, 177, 179, 203, 208, 233, 244, 245, 248, 272, 274, 277, 280, 294, 303, 375], "ζ = 1/2*": [-45, 20, 26, 31, 50, 61, 66, 67, 81, 88, 98, 102, 105, 114, 130, 138, 146, 160, 168, 178, 202, 202, 214, 228, 237, 255, 258, 283, 295, 303, 305, 324, 365], "ζ = 1": [-67, -35, 6, 36, 44, 48, 60, 61, 82, 91, 97, 103, 108, 109, 135, 136, 150, 159, 175, 201, 218, 218, 221, 231, 244, 244, 257, 270, 295, 295, 302, 313, 372]}, "(0, ζ, 0)": {"ζ = 0": [-15, 0, 0, 0, 45, 48, 50, 51, 60, 70, 81, 105, 121, 123, 128, 155, 162, 175, 177, 179, 203, 208, 233, 244, 245, 248, 272, 274, 277, 280, 294, 303, 375], "ζ = 1/2*": [-20, -16, 9, 38, 41, 43, 52, 59, 67, 75, 85, 98, 114, 116, 129, 158, 161, 173, 176, 187, 192, 214, 230, 240, 246, 250, 252, 278, 280, 289, 305, 307, 374], "ζ = 1": [-67, -35, 6, 36, 44, 48, 60, 61, 82, 91, 97, 103, 108, 109, 135, 136, 150, 159, 175, 201, 218, 218, 221, 231, 244, 244, 257, 270, 295, 295, 302, 313, 372]}, "(0, 0, ζ)": {"ζ = 0": [-15, 0, 0, 0, 45, 48, 50, 51, 60, 70, 81, 105, 121, 123, 128, 155, 162, 175, 177, 179, 203, 208, 233, 244, 245, 248, 272, 274, 277, 280, 294, 303, 375], "ζ = 1/4*": [-35, 12, 15, 34, 43, 45, 49, 63, 65, 67, 88, 102, 116, 124, 126, 155, 163, 170, 175, 178, 194, 200, 233, 235, 248, 253, 259, 277, 288, 293, 296, 312, 374], "ζ = 1/2": [-45, -6, 24, 31, 35, 44, 55, 58, 69, 88, 95, 97, 108, 125, 125, 157, 159, 163, 173, 176, 193, 193, 223, 236, 249, 254, 256, 280, 285, 298, 308, 324, 371]}}, "density_of_states": {"bin_width_cm-1": 20, "percent_of_modes": [1, 6, 8, 8, 6, 7, 5, 5, 7, 5, 6, 6, 5, 6, 5, 5, 1, 0, 3], "percent_imaginary": 4.1}, "mean_frequency_cm-1": null, "zero_point_energy_meV_per_atom": null, "vibrational_entropy_J_per_K_mol_atoms": null, "isochoric_heat_capacity_J_per_K_mol_atoms": null}, "structure": {"cell": {"a": 6.096, "b": 10.922, "c": 6.33, "beta": 89.91}, "sites": [["Ag", "4g", 0, 0.3354, 0], ["Mn", "4h", 0, 0.3336, 0.5], ["Ta", "2c", 0, 0, 0.5], ["S", "4i", 0.3195, 0, 0.7256], ["S", "8j", 0.1692, 0.1616, 0.2811]], "relaxed_in": "r²SCAN", "starting_structure": "a calculated one from the Alexandria database"}, "ground_state": {"method": "r²SCAN", "program": "our DFT code", "energy_above_hull_meV_per_atom": 61, "magnetic_order": "antiferromagnetic"}, "notes_on_the_results": {"notes": ["The imaginary modes weren't calculated again with more k-points, although too few can make one where the bands are steep.", "There are imaginary modes at 6 of the 6 wavevectors that were calculated. The lowest calculated mode is 69i cm⁻¹ at q = (1, 0, 1/2) ≡ (0, 1, 1/2). It has 58% of its kinetic energy on Ta and 38% on S. Ta moves furthest. So in r²SCAN the crystal would distort at 0 K, but that functional can invent such a mode in a magnetic metal. In our test it gave a stable ferromagnet (hcp Co) a mode of about 250i cm⁻¹ in two codes, where PBEsol has a real one at 266 cm⁻¹.", "The sums over the modes don't count as values, since they need every mode to be real. With every imaginary mode, which is 4.1% of all, taken as a real one of the same size, the sums over the zone give a mean frequency of 162 cm⁻¹, a zero-point energy of 30.1 meV per atom, and at 298 K an entropy of 38.3 and a heat capacity of 23.3 J/(K·mol of atoms). The lowest gap in the spectrum runs from 328 to 357 cm⁻¹.", "It's calculated as a metal, without LO–TO splitting, so if the real crystal has a gap, the top of each band of modes may be too low.", "The forces are those of its calculated antiferromagnetic order at 0 K.", "The remaining notes are on the crystal's structure and ground state.", "The crystal's relaxation moved far from the starting structure."]}, "run_times": {"this_property": ["Our DFT code, r²SCAN single point, 90 runs (spin-polarised): from 64 s (22 atoms, 144 k-points) to 9.0 min (44 atoms, 72 k-points) on 16 vCPUs, summing to 5.6 h.", "phonopy, phonon spectrum and thermal properties from given force constants (11 atoms): 3 s on 4 vCPUs (AMD EPYC).", "phonopy, phonon density of states from given force constants (11 atoms): 3 s on 4 vCPUs (AMD EPYC).", "phonopy, phonon dispersion from given force constants (11 atoms): 2 s on 4 vCPUs (AMD EPYC).", "Together these used 89 vCPU-hours."]}}